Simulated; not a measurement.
{"material": "amorphous Ga₆₁Sn₂₉Hf₁₀ oxide", "nominal_atomic_percent": {"Ga": 22.63, "Hf": 3.71, "O": 62.89, "Sn": 10.76}, "how_its_cells_were_made": "The learned potential PET-MAD-S 1.6 cooled 6 melts of about 99 atoms (starting temperature 3400 to 3800 K) at 75 to 83 K/ps, with its pressure corrected to DFT's, to 45% of their starting temperature, and then to 300 K in a few ps. VASP, in r²SCAN+rVV10 without spin, then relaxed each glass's atoms and volume at 0 K. Springs kept the hot anions from pairing. So fast a quench leaves more disorder than a real glass has, and the composition may really crystallise or unmix.", "cell": "Number 3 of 6. One cell's values scatter about the glass's.", "atoms_in_the_cell": {"Ga": 22, "Hf": 4, "O": 63, "Sn": 11}, "structure": {"method": "A learned potential's quench, last relaxed in r²SCAN+rVV10 by our DFT code.", "cubic_cell_side_angstrom": 10.592, "positions_angstrom": {"Ga": [[5.28, 5.84, 4.41], [4.05, 6.54, 6.83], [0.9, 4.98, 0.8], [9.94, 9.82, 3.65], [4.32, 9.11, 4.73], [5.6, 4.71, 9.21], [0.57, 1.87, 0.6], [4.12, 1.92, 4.26], [10.42, 0.39, 8.59], [0.41, 5.73, 8.15], [7.37, 6.3, 7.04], [1.76, 2.61, 8.74], [2.18, 10.26, 2.36], [10.33, 3.36, 6.75], [2.55, 4.9, 3.61], [7.04, 9.57, 7.46], [8.91, 3.51, 9.61], [1.73, 7.61, 2.64], [2.39, 8.73, 7.15], [8.24, 1.91, 2.16], [8.02, 3.93, 4.66], [6.04, 2.07, 9.94]], "Hf": [[8.56, 5.73, 1.71], [6.27, 7.46, 10.39], [10.06, 6.25, 4.62], [4.73, 0.76, 6.98]], "O": [[4.75, 6.05, 10.21], [5.01, 0.78, 9.19], [1.63, 1.36, 2.28], [0.63, 9.19, 2.36], [8.48, 7.24, 3.3], [0.27, 6.57, 6.49], [3.53, 5.34, 5.34], [1.39, 6.34, 3.91], [3.66, 0.33, 5.13], [4.48, 8.55, 10.17], [7.74, 2.09, 3.93], [5.43, 7.63, 3.93], [8.61, 2.87, 6.17], [8.42, 5.5, 5.76], [9.91, 9.79, 10.04], [3.29, 10.12, 7.87], [1.38, 3.36, 10.4], [9.06, 10.37, 7.26], [6.6, 6.0, 1.3], [3.28, 2.18, 7.8], [0.44, 1.85, 7.59], [4.91, 2.57, 5.81], [9.9, 7.3, 8.65], [4.38, 4.83, 7.83], [5.41, 9.4, 6.5], [6.45, 9.04, 1.46], [6.88, 1.02, 0.71], [9.57, 1.77, 9.94], [10.3, 0.92, 4.51], [2.59, 3.01, 4.5], [2.53, 6.48, 1.42], [7.92, 8.04, 6.79], [3.07, 8.91, 3.19], [2.91, 7.2, 8.13], [1.57, 0.86, 9.81], [1.24, 6.04, 9.81], [0.23, 3.97, 5.07], [10.34, 8.39, 4.86], [0.8, 9.46, 7.6], [6.46, 4.55, 3.87], [9.99, 2.4, 1.97], [9.2, 4.79, 3.36], [4.97, 2.11, 2.64], [10.56, 6.66, 1.51], [3.62, 0.1, 1.14], [7.54, 3.54, 1.5], [7.04, 9.21, 9.31], [8.23, 9.8, 4.63], [1.59, 4.21, 7.51], [6.79, 0.84, 6.93], [5.76, 6.35, 6.18], [5.03, 3.47, 0.08], [3.23, 7.98, 5.74], [8.43, 7.73, 0.46], [1.38, 4.11, 2.41], [1.84, 8.71, 10.38], [7.08, 3.34, 9.09], [6.86, 6.17, 8.82], [4.24, 5.1, 2.9], [9.57, 4.73, 0.25], [8.71, 10.51, 2.15], [5.72, 10.19, 3.73], [9.68, 4.4, 8.16]], "Sn": [[3.34, 3.7, 6.52], [8.13, 9.83, 0.34], [3.04, 7.04, 10.17], [5.41, 0.24, 1.91], [10.51, 7.86, 10.44], [8.35, 0.99, 5.59], [0.61, 2.6, 3.61], [9.89, 8.42, 6.87], [7.08, 8.62, 3.48], [3.29, 10.23, 9.81], [5.67, 4.11, 1.93]]}}, "density": {"method": "The volume that VASP's r²SCAN+rVV10 gave after the learned potential's quench.", "known_error": "It was 4% from the measured density (root mean square) in 45 oxide glasses and dense films.", "g_per_cm3": 6.37}, "thermal_conductivity": {"method": "Calculated by the harmonic theory of Allen and Feldman, in r²SCAN+rVV10 without spin, by our plane-wave PAW DFT code. That relaxed the cell's atoms again at its volume, to 0.003 eV/Å, and found its force constants by perturbation theory, at 500 eV and Γ. They were interpolated to 4×4×4 wavevectors, with the long-ranged forces of the Born charges. A mode's diffusivity sums its couplings to the others by the heat flux, and we gave that sum's delta function a Gaussian's standard deviation of 1.1 meV, which is four spacings of the lower half of the modes. The modes have Bose–Einstein statistics, and the structure is frozen at every temperature. Anharmonicity, the long free paths of sound waves, any electrons' heat and a film's interfaces are left out.", "known_error": "It usually reads low, and it failed its check on films. For about 55 bulk oxide glasses at room temperature, it gave a median 0.8 of the measured value, and 0.65 to 1.1 for eight in ten. About a quarter of those were measured as diffusivities, which we multiplied by our own heat capacities. For 19 oxide and nitride films the median was 0.8 too, but that range was 0.5 to 1.6, and it predicted the changes between one laboratory's films no better than assuming none. In–Zn and In–Ga–Zn oxides read 0.45 to 0.75, and no oxide of Hf or Zr could be checked. Other temperatures are nearly unchecked, and the cold values can be much lower still, as Si₃N₄'s was at 100 K.", "at_300_k_w_per_m_k": 0.885, "along_x_y_and_z_at_300_k_w_per_m_k": [0.846, 0.924, 0.885], "by_temperature_w_per_m_k": {"100 K": 0.444, "150 K": 0.614, "200 K": 0.736, "250 K": 0.823, "300 K": 0.885, "400 K": 0.962, "500 K": 1.0, "600 K": 1.03}}, "dielectric_response": {"method": "Perturbation theory in r²SCAN+rVV10 by our DFT code, on a shifted 2×2×2 mesh, with the ions' part from the harmonic modes at Γ. One soft mode can dominate that part in a cell.", "known_error": "These weren't themselves checked against measurements. In 356 oxide cells both constants were a median 2% above those of a method in VASP, whose static constant erred by about 25% against measured oxides. That one was 1.6 to 1.8 times too high for five of nine films with much La or Zr, and only 0.4 to 0.6 of the four highest measured constants, those of Nb₂O₅, SrTa₂O₆, LaLuO₃ and a bismuth borate.", "electronic_dielectric_constant": 4.0, "static_dielectric_constant": 12.8, "mean_born_charges_e": {"Ga": 3.07, "Hf": 4.82, "O": -2.09, "Sn": 4.06}}, "run_times": ["r²SCAN+rVV10 relaxation, perturbation theory with a field and Allen–Feldman sums in our DFT code (100 atoms): 581 s on 16 vCPUs (AMD EPYC)."]}